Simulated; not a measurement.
{"formula": "La8P3Se4F", "space_group": "R-3m", "property": "relaxed structure and formation energy", "method": {"name": "r²SCAN+rVV10", "program": "dft"}, "notes": ["A learned potential took the relaxation's first steps, and DFT finished it. No distortion of lower symmetry was looked for, except any that an order of spins or orbitals brings, so the crystal may be unstable against one.", "The hull is built from a list of measured and predicted phases of these elements, in the same method. Most of those were relaxed by a learned potential and then loosely by DFT, which in a few left the potential's cell as it was.", "The states at the Fermi level are averaged over about 0.1 eV.", "A label such as La1 counts that element's sites, in the structure's order.", "Our list of phases has no other structure of this formula, so none was compared."], "structure": {"cell": {"a": 8.423, "c": 21.004}, "sites": [["La", "6c", 0, 0, 0.2443], ["La", "18h", 0.1643, 0.8357, 0.0889], ["P", "9d", 0.5, 0, 0.5], ["Se", "3a", 0, 0, 0], ["Se", "9e", 0.5, 0, 0], ["F", "3b", 0, 0, 0.5]], "relaxed_in": "r²SCAN+rVV10", "before_relaxation": {"source": "a calculated one from the Alexandria database", "space_group": "R-3m", "cell": {"a": 8.469, "c": 21.009}, "sites": [["La", "6c", 0, 0, 0.2441], ["La", "18h", 0.1632, 0.8368, 0.0886], ["P", "9d", 0.5, 0, 0.5], ["Se", "3a", 0, 0, 0], ["Se", "9e", 0.5, 0, 0], ["F", "3b", 0, 0, 0.5]]}}, "values": {"formation_energy_eV_per_atom": -2.19, "energy_above_hull_meV_per_atom": 73, "cohesive_energy_eV_per_atom": 5.7, "band_gap_eV": 0.0, "states_at_fermi_level_per_eV_per_atom": 0.48, "unenhanced_sommerfeld_coefficient_mJ_per_K2_per_mol_of_atoms": 1.13, "density_g_per_cm3": 5.94, "volume_Å3_per_atom": 26.89, "magnetic_order": "none", "dimensions_of_bonding": 3, "is_polar": false, "nearest_neighbours_Å": {"La–P": 2.92, "La–F": 2.96, "La–Se": 3.04}, "neighbours": {"La1": "3 P at 2.93 Å and 3 Se at 3.07 Å [LaP₃Se₃ octahedron]", "La2": "2 P at 2.92 Å, 1 F at 2.96 Å and 3 Se (1 at 3.04 and 2 at 3.08 Å) [LaP₂FSe₃ octahedron, uneven bonds, angles 86 to 92°]", "P": "6 La (4 at 2.92 and 2 at 2.93 Å)", "Se1": "6 La at 3.04 Å", "Se2": "6 La (2 at 3.07 and 4 at 3.08 Å)", "F": "6 La at 2.96 Å"}, "lowest_mixture_of_other_formulas": [{"formula": "La2PSe", "space_group": "R-3m", "share_of_atoms": 0.5, "formation_energy_eV_per_atom": -2.127, "structure_is_from": "Alexandria"}, {"formula": "La3PSe2", "space_group": "C2/m", "share_of_atoms": 0.375, "formation_energy_eV_per_atom": -2.187, "structure_is_by_analogy": true}, {"formula": "LaF3", "space_group": "P6_3cm", "share_of_atoms": 0.083, "formation_energy_eV_per_atom": -4.559, "structure_is_from": "the Materials Project"}, {"formula": "La", "share_of_atoms": 0.042}], "energy_above_that_mixture_meV_per_atom": 73}, "notes_on_the_results": {"notes": ["Through its 3 P and 3 Se, La1 shares edges with 12 La, and corners with 6 La (La–P/Se–La 180°). Through its 2 P, 3 Se and 1 F, La2 shares edges with 12 La, and corners with 6 La (La–P/F/Se–La 180°).", "The formation energy is relative to double hcp La, black P (measured enthalpies usually start from red P or else from white P, which lies higher), trigonal Se and F₂ molecules.", "No lower state came from starting with parallel or opposed spins."], "on_the_method": {"known_error": "On compounds with a large volume per atom in our tests, it missed measured formation enthalpies by 0.06 eV per atom and volumes by 1.7% on average. Its competing phases and elements may have used any of our builds. Put on one zero, their energies agreed within 0.13 meV per atom in nine of ten, but about one magnetic run in fifty ended in another state."}}, "run_times": {"relaxation_and_ground_state": ["The learned potential PET-MAD, first guess at the structure, which DFT may not use (16 atoms): 16 s on 4 vCPUs (AMD EPYC).", "r²SCAN+rVV10 single point, 3 runs (16 atoms): from 15 s (98 k-points, light settings) to 25 s (3×3×3 k-mesh, spin-polarised) on 4 vCPUs, summing to 60 s.", "r²SCAN+rVV10 single point, 9 runs: from 6 s (16 atoms, 108 k-points, spin-polarised, light settings) to 39 s (16 atoms, 8×8×8 k-mesh) on 16 vCPUs, summing to 2.2 min.", "r²SCAN+rVV10 relaxation (16 atoms, 108 k-points, 4 steps): 8 s on 16 vCPUs (AMD EPYC).", "r²SCAN+rVV10 single point with band energies (16 atoms, 5×5×5 k-mesh, bands at 65 k-points): 14 s on 16 vCPUs (AMD EPYC).", "Together these used 46 vCPU-minutes."]}}